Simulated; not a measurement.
{"formula": "C2H10Cl2N2", "space_group": "P2_1/c", "property": "relaxed structure and formation energy", "method": {"name": "r²SCAN+rVV10", "program": "dft", "known_error": "On molecular and organic crystals with hydrogen in our tests, none with a Hubbard U, it put 14 formation energies 0.1 eV per atom below their measured enthalpies, and made volumes 5% too small, on average. Its competing phases and elements may have used any of our builds. Put on one zero, their energies agreed within 0.13 meV per atom in nine of ten, but about one magnetic run in fifty ended in another state."}, "notes": ["The hull is built from a list of measured and predicted phases of these elements, in the same method. Most of those were relaxed by a learned potential and then loosely by DFT, which in a few left the potential's cell as it was.", "The formation energy leaves out zero-point energy, which matters with so much hydrogen, and in our tests those of compounds rich in N–H bonds lay 0.06 to 0.19 eV per atom below their measured enthalpies.", "The cohesive energy is relative to free atoms, and not to free molecules.", "An organic compound can lie far above the hull and still keep, since its bonds change only over high barriers.", "The groups are judged by their atoms' distances, and leave out bonds to metals.", "A label such as H1 counts that element's sites, in the structure's order.", "The formation energy is relative to graphite, H₂ molecules, N₂ molecules and Cl₂ molecules.", "Our list of phases has no other structure of this formula, so none was compared.", "In a crystal of molecules, the gap in r²SCAN+rVV10 was typically 35 to 45% narrower than by G₀W₀ in our tests."], "values": {"formation_energy_eV_per_atom": -0.49, "energy_above_hull_meV_per_atom": 80, "cohesive_energy_eV_per_atom": 3.68, "band_gap_eV": 5.87, "gap_is_direct": false, "least_direct_gap_eV": 6.1, "density_g_per_cm3": 1.51, "volume_Å3_per_atom": 9.13, "magnetic_order": "none", "covalent_groups_of_non_metals_per_formula_unit": {"C2H10N2": 1}, "dimensions_of_bonding": 0, "is_polar": false, "nearest_neighbours_Å": {"H–N": 1.04, "C–H": 1.09, "H–Cl": 2.11}, "neighbours": {"C": "2 H at 1.09 Å (110° apart), 1 N at 1.48 Å and 1 C at 1.52 Å (N–C–C 110°)", "H1, H2 and H3": "1 N at 1.04 Å, facing 1 Cl at 2.11 to 2.16 Å (N–H···Cl 167 to 175°)", "H4 and H5": "1 C at 1.09 Å", "N": "3 H at 1.04 Å and 1 C at 1.48 Å", "Cl": "3 H (1 at 2.11, 1 at 2.13 and 1 at 2.16 Å)"}, "lowest_mixture_of_other_formulas": [{"formula": "NH4Cl", "space_group": "P-43m", "share_of_atoms": 0.75, "formation_energy_eV_per_atom": -0.706, "structure_is_from": "the Materials Project"}, {"formula": "CH4", "space_group": "I-43m", "share_of_atoms": 0.156, "formation_energy_eV_per_atom": -0.258, "structure_is_from": "the Materials Project"}, {"formula": "C", "share_of_atoms": 0.094}], "energy_above_that_mixture_meV_per_atom": 80}, "measured": ["Measured at 100 K: a = 4.381 Å, b = 6.857 Å, c = 9.946 Å and β = 91.19° (Gabro et al., Acta Crystallographica E, 2009; COD 2222103). The relaxed volume is 2.2% smaller. In the measured cell, the relaxed fractional coordinates put every atom but H within 0.03 Å of its measured place, and every H within 0.28 Å. A measured place of H is often rough, above all where it was found with X-rays, which hardly see H and put it too near the atom that it is bonded to.", "Measured: volume 9.33 Å³/atom (100 K, diffraction)."], "structure": {"cell": {"a": 4.311, "b": 6.834, "c": 9.914, "beta": 90.92}, "sites": [["C", "4e", 0.1156, 0.0764, 0.0242], ["H", "4e", 0.1064, 0.1489, 0.6166], ["H", "4e", 0.1818, 0.7028, 0.3346], ["H", "4e", 0.195, 0.6893, 0.9887], ["H", "4e", 0.2525, 0.132, 0.9407], ["H", "4e", 0.2689, 0.0174, 0.1029], ["N", "4e", 0.0505, 0.7452, 0.417], ["Cl", "4e", 0.4191, 0.5801, 0.1705]], "relaxed_in": "r²SCAN+rVV10", "before_relaxation": {"source": "a measured one from the Crystallography Open Database", "space_group": "P2_1/c", "cell": {"a": 4.381, "b": 6.857, "c": 9.946, "beta": 91.19}, "sites": [["C", "4e", 0.1144, 0.0762, 0.0247], ["H", "4e", 0.056, 0.172, 0.615], ["H", "4e", 0.154, 0.706, 0.345], ["H", "4e", 0.16, 0.695, 0.983], ["H", "4e", 0.231, 0.131, 0.953], ["H", "4e", 0.246, 0.019, 0.097], ["N", "4e", 0.0508, 0.7442, 0.4161], ["Cl", "4e", 0.413, 0.58, 0.1701]]}}, "notes_on_the_results": {"notes": ["DFT reaches this structure both by itself and after a learned potential has taken the relaxation's first steps. No distortion of lower symmetry was looked for, except any that an order of spins or orbitals brings, so the crystal may be unstable against one.", "The strongest bonds, judged by their lengths, form separate C₂H₁₀N₂ groups and single Cl atoms, and the shortest contact between those is H–Cl at 2.11 Å. Between atoms other than H it is N–Cl at 3.14 Å.", "The relaxed crystal is itself among the listed phases, and the Materials Project or the COD lists a sample in its space group.", "No moments survive from a start with parallel spins.", "The band gap is indirect, from the zone-boundary point k = (0.5, 0, 0) to a point near k = (0, 0.25, 0). The least direct gap lies at a point near k = (0, 0.22, 0). Here k is in the reciprocal axes of the conventional cell."]}, "run_times": {"relaxation_and_ground_state": ["The learned potential PET-MAD, first guess at the structure, which DFT may not use (32 atoms): 17 s on 4 vCPUs (AMD EPYC).", "r²SCAN+rVV10 single point, 2 runs (32 atoms, 36 k-points, spin-polarised): 6 to 9 s each on 16 vCPUs (AMD EPYC).", "r²SCAN+rVV10 relaxation, 4 runs (32 atoms): from 5 s (24 k-points, 7 steps) to 17 s (36 k-points, 11 steps) on 16 vCPUs (AMD EPYC), summing to 43 s.", "r²SCAN+rVV10 single point with band energies, 2 runs (32 atoms, 36 k-points): 5 s (bands at 25 k-points) and 12 s (bands at 90 k-points) on 16 vCPUs (AMD EPYC).", "Together these used 21 vCPU-minutes."]}}